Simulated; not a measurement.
{"formula": "TaPNCl7", "space_group": "P2_1/c", "property": "vacancy", "of": {"defect": "N vacancy", "charge": 0}, "method": {"name": "r²SCAN+rVV10 supercell, relaxed in a fixed cell", "program": "dft", "known_error": "In 25 pure metals the vacancy's energy was 0.3 eV from the measured one on average and up to 1.1 eV off, and five vacancies other than O's in compounds with a gap were 0.2 to 1.1 eV too low; no alloy or metallic compound was checked, and of magnetic compounds only two oxides, whose O vacancies were 0.3 and 0.9 eV too high."}, "notes": ["It is in a supercell of 80 atoms that repeats every 12.7 Å.", "In the compound the chemical potential of N is at most its element's, and wherever it is lower, the vacancy costs less by as much.", "Only the neutral defect was calculated, though in a crystal with a gap a charged one may cost less.", "The values leave out spin–orbit coupling.", "The remaining notes are on the crystal's structure and ground state.", "In a crystal of molecules, the gap in r²SCAN+rVV10 was typically 35 to 45% narrower than by G₀W₀ in our tests."], "values": {"formation_energy_with_its_atom_put_in_its_element_eV": 1.66, "the_same_with_no_atom_moved_eV": 2.87, "element_as": "N₂ molecules", "change_of_net_moment_muB": 1.0}, "structure": {"cell": {"a": 6.381, "b": 11.02, "c": 14.763, "beta": 103.84}, "sites": [["Ta", "4e", 0.0136, 0.0853, 0.1217], ["P", "4e", 0.374, 0.0727, 0.3231], ["N", "4e", 0.2262, 0.1161, 0.2297], ["Cl", "4e", 0.0705, 0.1071, 0.83], ["Cl", "4e", 0.0771, 0.2568, 0.0386], ["Cl", "4e", 0.2095, 0.0003, 0.4085], ["Cl", "4e", 0.2593, 0.5207, 0.5405], ["Cl", "4e", 0.2849, 0.6742, 0.3439], ["Cl", "4e", 0.4186, 0.0544, 0.6928], ["Cl", "4e", 0.4503, 0.705, 0.1066]], "relaxed_in": "r²SCAN+rVV10", "starting_structure": "a calculated one from the Materials Project"}, "ground_state": {"method": "r²SCAN+rVV10", "program": "dft", "energy_above_hull_meV_per_atom": 43, "magnetic_order": "none"}, "notes_on_the_results": {"notes": ["Relaxing moves the nearest atom, P, by 0.54 Å inwards. The distances that shorten by 0.4 Å or more, to under 3.6 Å, are 1 P–Ta from 3.30 to 2.62 Å, 1 Cl–P from 3.74 to 3.07 Å, 1 Cl–P from 4.64 to 3.47 Å, 2 Cl–Cl from 3.91 to 3.46 Å and 1 Cl–Cl from 4.13 to 3.57 Å. Further out, 2 Cl move by 0.8 to 0.9 Å.", "The crystal's gap in r²SCAN+rVV10 is 3.53 eV, and the vacancy leaves 1.0 electrons in it, about 2.2 eV above the valence band. Its empty levels lie down to about 0.2 eV under the conduction band.", "A learned potential (PET-OMat) gave DFT its first guess, and found no other low minimum by pushing the atoms around this vacancy. From the undistorted crystal, DFT reached the same energy."]}, "run_times": {"this_property": ["The learned potential PET-OMat, relaxations of a supercell with a vacancy (79 atoms, 1 defect position): 84 s on 16 vCPUs (AMD EPYC).", "r²SCAN+rVV10 relaxation in a fixed cell, 5 runs (3 k-points): from 46 s (79 atoms, spin-polarised, 7 steps) to 95 s (79 atoms, 9 steps) on 16 vCPUs, summing to 5.5 min.", "r²SCAN+rVV10 single point, 7 runs: from 17 s (40 atoms, 16 k-points) to 75 s (79 atoms, 8 k-points, spin-polarised) on 16 vCPUs, summing to 5.3 min.", "r²SCAN+rVV10 single point (40 atoms, 6 k-points): 46 s on 4 vCPUs (Intel Xeon).", "Together these used 3.3 vCPU-hours.", "Its runs, timed or not, include those on the perfect crystal, but not any shared ones behind its element's energy."]}}